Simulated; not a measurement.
{"conductor": "CoAl (CsCl type)", "space_group": "Pm-3m (221)", "shape": "a free-standing wire along [100]", "atoms_in_the_bare_cut's_repeat": "Al30Co30", "nominal_diameter_nm_at_PBEsol's_lattice": 1.74, "series": ["The wires of CoAl (CsCl type) along [100]"], "about": "The ballistic conductance counts the channels that are open along the current, with the atoms at rest. It's the most that this perfect periodic structure could pass, with ideal contacts, and isn't a resistivity: a real line conducts far less once it's longer than a mean free path, and roughness can scatter its surface's states most.", "method": "Plane-wave PAW DFT in VASP, in PBEsol, r²SCAN and RPBE, at 450 eV, with the datasets Al and Co, about 11 Å of vacuum and no dipole correction. The structure is PBEsol's, and in r²SCAN and RPBE it's scaled evenly to that method's own bulk volume, without being relaxed again. The self-consistent run, which gives the work function, has a Gaussian smearing of 0.06 eV, and k-points that span 60 Å or more. In its fixed potential we took the bands and their slopes at 69 k-points in PBEsol, on a mesh that is 3 times as fine near the Fermi level. Our own script then continued each level linearly across its cell of that mesh, found the chemical potential at 300 K, and averaged the number of open channels over the electrons' energies. The bulk's values are calculated likewise, along the same direction. The nominal diameter and cross-section are those of a cylinder that holds the conductor's atoms at the bulk's mean volume for an atom. The excess energy is at 0 K, over as much of the bulk crystal as its atoms make. 1 fΩ m² is 10⁻¹⁵ Ω m², and one quantum is 77.5 µS.", "structure_found_by": "Of the round cuts of about this diameter through the crystal, we took the one that breaks the fewest bonds for its girth and keeps near the formula, by a count of bonds and not by DFT. It keeps PBEsol's bulk lattice along its axis, in the shortest repeat. PBEsol relaxed all its atoms, both as cut and from a shaken start with no symmetry. The shaken one ended no lower, to within 15 meV, so PBEsol then relaxed the other. Longer repeats and other packings weren't searched, so it needn't be the lowest form, and a real wire might reconstruct or break up. PBEsol's relaxation has 0.1 eV of smearing, and k-points that span 40 Å or more. With those it also tried a start with parallel moments and one with mixed signs. The cell is 0.070 eV lower with moments, so it was relaxed again with them, and the other methods start from those. Each method's final run also started from larger moments, whose state is taken, with no further relaxation, if it's over 3 meV lower. Another magnetic order may be lower still.", "tests": "Our sums gave free electrons' exact conductance within 1% in one, two and three dimensions, but they can miscount at a node or a small gap, usually upwards, unless the mesh there is very fine. Several metals' bulk conductances are within about 1% of those that a second code, our DFT code, gave by another method, and CoSi's and CuAl2's within 3%. A finer mesh moved most tested bulks' by at most about 1%. In six wires, of Cu, Ru, Mo, NiAl, CoSi and NbAs, a cutoff of 600 eV, 5 Å more vacuum or denser k-points in the self-consistent run moved r²SCAN's conductance by at most 1.3%, its excess energy by 0.2% and its work function by 0.09 eV (2%). Two other settings matter more. ", "lab_check": "The conductance hasn't been checked against measurements. The work functions missed our check, on 24 clean faces of ten elements, in films of 1.5 nm or more, against Derry, Kern and Worth's recommended values (as arXiv:1902.07811 quotes them). On average r²SCAN's were 0.28 eV (5.9%) off, PBEsol's 0.20 eV (4.2%) and RPBE's 0.41 eV (8.7%), mostly too low, where our mark was 5%. Their changes between faces were 38 to 43% off, against a mark of 35%, though about 89% had the right sign.", "doubts": ["Some of these results are doubtful; see the notes after them."], "results": {"PBEsol": {"ballistic_conductance_along": {"[100]": {"in_quanta_of_2e2_over_h": 17.4, "per_area_of_the_cross_section_per_fOhm_m2": 0.564, "the_bulk's_per_fOhm_m2": 0.486, "over_the_bulk's": 1.16, "quanta_with_the_chemical_potential_shifted_by_eV": {"-0.2": 22.3, "-0.1": 18.9, "+0.1": 17.8, "+0.2": 17.8}, "percent_in_the_up_spin": 50, "conductivity_over_the_bulk's_if_all_states_had_one_lifetime": 0.722}}, "density_of_states_at_the_chemical_potential_per_eV_and_atom_of_the_conductor": 0.597, "the_bulk's_density_of_states": 0.343, "work_function_eV": 4.42, "excess_energy_eV_per_atom": 0.446, "excess_energy_per_nominal_surface_J_m2": 2.77, "moments_in_the_atoms'_spheres_muB": {"least": -1.32, "most": 1.32, "sum": 0.0}}, "r²SCAN": {"lengths_scaled_by": 0.9994, "ballistic_conductance_along": {"[100]": {"in_quanta_of_2e2_over_h": 14.2, "per_area_of_the_cross_section_per_fOhm_m2": 0.459, "the_bulk's_per_fOhm_m2": 0.416, "over_the_bulk's": 1.1, "quanta_with_the_chemical_potential_shifted_by_eV": {"-0.2": 18.2, "-0.1": 15.8, "+0.1": 14.5, "+0.2": 15.6}, "percent_in_the_up_spin": 50, "conductivity_over_the_bulk's_if_all_states_had_one_lifetime": 0.896}}, "density_of_states_at_the_chemical_potential_per_eV_and_atom_of_the_conductor": 0.299, "the_bulk's_density_of_states": 0.299, "work_function_eV": 4.3, "excess_energy_eV_per_atom": 0.417, "excess_energy_per_nominal_surface_J_m2": 2.6, "moments_in_the_atoms'_spheres_muB": {"least": -1.79, "most": 1.79, "sum": 0.03}}, "RPBE": {"lengths_scaled_by": 1.0172, "ballistic_conductance_along": {"[100]": {"in_quanta_of_2e2_over_h": 16.8, "per_area_of_the_cross_section_per_fOhm_m2": 0.525, "the_bulk's_per_fOhm_m2": 0.467, "over_the_bulk's": 1.12, "quanta_with_the_chemical_potential_shifted_by_eV": {"-0.2": 22.1, "-0.1": 18.6, "+0.1": 17.9, "+0.2": 17.7}, "percent_in_the_up_spin": 50, "conductivity_over_the_bulk's_if_all_states_had_one_lifetime": 0.785}}, "density_of_states_at_the_chemical_potential_per_eV_and_atom_of_the_conductor": 0.507, "the_bulk's_density_of_states": 0.374, "work_function_eV": 4.23, "excess_energy_eV_per_atom": 0.372, "excess_energy_per_nominal_surface_J_m2": 2.23, "moments_in_the_atoms'_spheres_muB": {"least": -1.51, "most": 1.51, "sum": 0.0}, "another_state_of_the_spins": {"from": "larger starting moments", "the_cell's_energy_over_the_state_above_eV": 0.003, "moments_muB": {"least": -1.51, "most": 1.51, "sum": 0.0}}}}, "agreement_on_the_conductance_per_area": {"[100]": {"range_across_methods_as_percent_of_their_mean": 20, "it_is": "above the bulk's in every method"}}, "inside_the_wire": {"about": "In PBEsol. The shares of the conductance along [100] weigh each state by its projections on the atoms' spheres, which favour d orbitals.", "a_bond_joins_atoms_of_the_ideal_cut_within_A": 2.93, "percent_of_the_bulk's_bonds_lost": 14, "mean_change_in_a_bond's_length_percent": -0.3, "widest_distance_across_between_nuclei_A": 17.0, "percent_of_atoms_that_lost_a_bond": 47, "percent_of_the_conductance_on_those": 65}, "structure_in_PBEsol": {"repeat_A": [[2.8232, 0.0, 0.0]], "currents'_directions": {"[100]": [1.0, 0.0, 0.0]}, "atoms_A": [["Co", 0.0, 7.05, 10.795], ["Al", 1.412, 8.445, 12.211], ["Al", 1.412, 5.655, 12.211], ["Co", 0.0, 7.05, 13.627], ["Al", 1.412, 8.463, 9.378], ["Al", 1.412, 5.637, 9.378], ["Co", 0.0, 9.836, 10.799], ["Co", 0.0, 4.264, 10.799], ["Co", 0.0, 9.836, 13.622], ["Co", 0.0, 4.264, 13.623], ["Al", 1.412, 8.463, 15.044], ["Al", 1.412, 5.637, 15.044], ["Co", 0.0, 7.05, 7.975], ["Al", 1.412, 11.234, 12.211], ["Al", 1.412, 2.866, 12.211], ["Co", 0.0, 7.05, 16.447], ["Co", 0.0, 9.874, 7.986], ["Co", 0.0, 4.226, 7.986], ["Al", 1.412, 11.262, 9.387], ["Al", 1.412, 2.838, 9.387], ["Al", 1.412, 11.262, 15.035], ["Al", 1.412, 2.838, 15.035], ["Co", 0.0, 9.874, 16.436], ["Co", 0.0, 4.226, 16.436], ["Al", 1.412, 8.472, 6.592], ["Al", 1.412, 5.628, 6.592], ["Co", 0.0, 12.619, 10.811], ["Co", 0.0, 1.481, 10.811], ["Co", 0.0, 12.619, 13.611], ["Co", 0.0, 1.481, 13.611], ["Al", 1.412, 8.472, 17.83], ["Al", 1.412, 5.628, 17.83], ["Co", 0.0, 7.05, 5.102], ["Al", 1.412, 11.443, 6.534], ["Al", 1.412, 2.657, 6.534], ["Co", 0.0, 12.669, 8.095], ["Co", 0.0, 1.431, 8.095], ["Al", 1.412, 0.131, 12.211], ["Al", 1.412, 13.969, 12.211], ["Co", 0.0, 12.669, 16.327], ["Co", 0.0, 1.431, 16.327], ["Al", 1.412, 11.443, 17.888], ["Al", 1.412, 2.657, 17.888], ["Co", 0.0, 7.05, 19.32], ["Co", 0.0, 9.901, 5.298], ["Co", 0.0, 4.199, 5.298], ["Al", 1.412, 14.15, 9.406], ["Al", 1.412, -0.05, 9.406], ["Al", 1.412, 14.15, 15.016], ["Al", 1.412, -0.05, 15.016], ["Co", 0.0, 9.901, 19.124], ["Co", 0.0, 4.199, 19.124], ["Al", 1.412, 8.623, 3.914], ["Al", 1.412, 5.477, 3.914], ["Co", 0.0, 15.454, 11.004], ["Co", 0.0, -1.354, 11.004], ["Co", 0.0, 15.454, 13.418], ["Co", 0.0, -1.354, 13.418], ["Al", 1.412, 8.623, 20.508], ["Al", 1.412, 5.477, 20.508]], "their_moments_muB": [0.0, 0.0, 0.0, 0.0, 0.0, 0.0, -0.06, 0.06, -0.06, 0.06, 0.0, 0.0, 0.0, 0.0, 0.0, 0.0, 0.01, -0.01, 0.0, 0.0, 0.0, 0.0, 0.01, -0.01, 0.0, 0.0, -0.07, 0.07, -0.07, 0.07, 0.0, 0.0, 0.0, 0.0, 0.0, 0.08, -0.08, -0.02, 0.02, 0.08, -0.08, 0.0, 0.0, 0.0, 0.0, 0.0, 0.02, -0.02, 0.02, -0.02, 0.0, 0.0, 0.0, 0.0, -1.31, 1.31, -1.31, 1.31, 0.0, 0.0]}, "notes_on_the_results": {"doubts": ["In RPBE two starts ended in different states of the spins. "]}, "run_times": ["PBEsol relaxation of a bulk crystal, in VASP (2 atoms): 5 s on 16 vCPUs (AMD EPYC).", "PBEsol bands of a bulk crystal, in VASP (2 atoms): 82 s on 16 vCPUs (AMD EPYC).", "r²SCAN relaxation of a bulk crystal, in VASP, 2 runs (2 atoms): 16 to 30 s each on 16 vCPUs (AMD EPYC).", "r²SCAN bands of a bulk crystal, in VASP (2 atoms): 194 s on 16 vCPUs (AMD EPYC).", "RPBE relaxation of a bulk crystal, in VASP, 2 runs (2 atoms): 6 to 12 s each on 16 vCPUs (AMD EPYC).", "RPBE bands of a bulk crystal, in VASP (2 atoms): 70 s on 16 vCPUs (AMD EPYC).", "PBEsol relaxation of a wire, in VASP, 4 runs (60 atoms): 1,782 to 10,511 s each on 32 vCPUs (AMD EPYC, Intel Xeon).", "PBEsol single point of a wire, in VASP, 3 runs (60 atoms): 2,036 to 5,322 s each on 32 vCPUs (AMD EPYC, Intel Xeon).", "PBEsol bands of a wire, in VASP (60 atoms): 9,035 s on 32 vCPUs (AMD EPYC).", "PBEsol single point of a bulk crystal, in VASP (2 atoms): 11 s on 16 vCPUs (Intel Xeon).", "r²SCAN bands of a wire, in VASP (60 atoms): 34,738 s on 32 vCPUs (AMD EPYC).", "r²SCAN single point of a wire, in VASP (60 atoms): 7,811 s on 32 vCPUs (AMD EPYC).", "r²SCAN single point of a bulk crystal, in VASP (2 atoms): 35 s on 16 vCPUs (AMD EPYC).", "RPBE bands of a wire, in VASP (60 atoms): 13,323 s on 32 vCPUs (AMD EPYC).", "RPBE single point of a wire, in VASP (60 atoms): 2,843 s on 32 vCPUs (AMD EPYC).", "RPBE single point of a bulk crystal, in VASP (2 atoms): 20 s on 16 vCPUs (AMD EPYC)."]}